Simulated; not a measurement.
{"formula": "HfNiAu", "space_group": "I4mm", "property": "orbital make-up of the electronic states", "method": {"name": "r²SCAN, with Löwdin's projections of the states", "program": "our DFT code", "known_error": "In our tests on 61 crystals, our DFT code and VASP agreed within 0.05 eV on a centre and 1 point on a share nine times in ten, but another choice of orbitals often changes a share by 10 to 60% of itself, and typically moves a centre by 0.1 eV, or by 0.3 for an early metal's d and 0.7 for a metal's p."}, "notes": ["Our DFT code projects the states on free atoms' orbitals, made orthogonal by Löwdin's method, and our own script averages over energy, so counts and shares are approximate.", "A shell's centre is the mean energy of the middle 80% of its filled states, over all its element's atoms, and its marks are the means around their 10% and 90% points. Its count includes its share of the bonds, so a formally empty shell has one too.", "Energies are from the Fermi level, and states are counted down to −12 eV, or −17 for Hf 5d. A shell may have gaps between its marks, so its centre is a mean and needn't be a level. Weight in a distant band can pull a mark far out, and the centre too.", "Densities of states are of both spins, and are converged to about 5%, except beside narrow peaks and in dips. Those at the Fermi level are averaged over about 0.1 eV, so beside a steep edge they take in its tail.", "The rest of the states lies in shells that aren't named, such as most elements' outer s, or in no orbital, as between the atoms. Most metals' empty p shells aren't projected on, so their neighbours' counts and shares take in part of that weight.", "These states are calculated without spin–orbit coupling, which would split Au 5d and Hf 5d."], "values": {"filled_shells": {"Hf 5d": {"electrons_per_atom": 3.2, "centre_eV": -2.95, "lower_mark_eV": -6.2, "upper_mark_eV": -0.7}, "Ni 3d": {"electrons_per_atom": 8.9, "centre_eV": -1.75, "lower_mark_eV": -2.9, "upper_mark_eV": -1.0}, "Au 5d": {"electrons_per_atom": 9.5, "centre_eV": -5.55, "lower_mark_eV": -6.4, "upper_mark_eV": -3.5}}, "states_at_the_fermi_level_per_eV_per_atom": 0.34, "mean_states_per_eV_per_atom_in_ranges_from_the_fermi_level": {"−1.5 to 0 eV": 1.1, "−0.3 to 0 eV": 0.34, "0 to 0.3 eV": 0.34, "0 to 1.5 eV": 0.39}, "shares_at_the_fermi_level_percent": {"Hf 5d": 41, "Ni 3d": 24, "Au 5d": 4, "the rest": 32}, "states_at_the_fermi_level_per_eV_per_atom_of_its_element": {"Hf 5d": 0.42, "Ni 3d": 0.25, "Au 5d": 0.036}}, "structure": {"cell": {"a": 3.367, "c": 8.545}, "sites": [["Hf", "2a", 0, 0, 0], ["Ni", "2a", 0, 0, 0.3507], ["Au", "2a", 0, 0, 0.6782]], "relaxed_in": "r²SCAN", "starting_structure": "a calculated one, made by putting other elements into a structure from the Materials Project or the Crystallography Open Database and relaxing it with the learned potential PET-OMat"}, "ground_state": {"method": "r²SCAN", "program": "our DFT code", "energy_above_hull_meV_per_atom": 16, "magnetic_order": "none"}, "notes_on_the_results": {"notes": ["Within 1.5 eV of the Fermi level the density of states, per eV and atom and averaged over about 0.1 eV, is highest (2.97) at −1.45 eV. It stays above half of that from −2.38 to −1.12 eV, which reaches beyond those 1.5 eV. Within 1.5 eV of the Fermi level it is lowest (0.21) at +0.60 eV."]}, "run_times": {"this_property": ["Our DFT code, r²SCAN single point with density of states (3 atoms, 11×11×11 k-mesh, 21×21×21 k-mesh for the density of states): 36 s on 4 vCPUs (AMD EPYC)."]}}